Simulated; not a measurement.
{"formula": "C40H32N2O2", "space_group": "C2", "property": "effective masses", "method": {"name": "r²SCAN+rVV10 without spin–orbit coupling or phonons, as the bare bands' conductivity masses, averaged over each edge's carriers at 300 K", "program": "The DFT code and BoltzTraP2 26.3.1"}, "notes": ["A carrier's mass is the harmonic mean over directions.", "The distance to the next band is the least at one k-point, among the states within 0.1 eV of the edge.", "A density-of-states mass gives the effective density of states at 300 K, and can lie under the conductivity mass where a band isn't parabolic.", "Values are capped at 50 mₑ. A heavier mass is only rough, and the interpolation's noise can make it far too light.", "Coordinates of k are in the reciprocal axes of the conventional cell.", "The remaining notes are on the crystal's structure and ground state.", "In a crystal of molecules, the gap in r²SCAN+rVV10 was typically 35 to 45% narrower than by G₀W₀ in our tests."], "values": {"electron_mass_mₑ": 8.3, "electron_masses_by_direction_mₑ": {"at 4° from a": 4.8, "along b": 8.6, "at 4° from the normal to the ab plane": 30}, "electron_density_of_states_mass_mₑ": 5.7, "effective_density_of_conduction_states_at_300_K_per_cm3": 3.4e+20, "conduction_bottom_at": "Γ", "distance_to_the_next_conduction_band_eV": 0.37, "hole_mass_mₑ": "over 50", "hole_masses_by_direction_mₑ": {"along a": 48, "along b": "over 50", "normal to the ab plane": "over 50"}, "hole_density_of_states_mass_mₑ": 17, "effective_density_of_valence_states_at_300_K_per_cm3": 1.7e+21, "valence_top_at": "zone-boundary point k = (1, 0, −0.5)", "distance_to_the_next_valence_band_eV": 0.06}, "structure": {"cell": {"a": 14.45, "b": 10.435, "c": 9.559, "beta": 99.45}, "sites": [["C", "4c", 0.0099, 0, 0.2465], ["C", "4c", 0.0174, 0.4741, 0.3372], ["C", "4c", 0.0181, 0.8678, 0.2802], ["C", "4c", 0.0309, 0.384, 0.4453], ["C", "4c", 0.0559, 0.0401, 0.8643], ["C", "4c", 0.0763, 0.4757, 0.2322], ["C", "4c", 0.0888, 0.8229, 0.4017], ["C", "4c", 0.1006, 0.8182, 0.9065], ["C", "4c", 0.1044, 0.2931, 0.4498], ["C", "4c", 0.1145, 0.9492, 0.945], ["C", "4c", 0.1214, 0.1992, 0.5579], ["C", "4c", 0.1472, 0.3879, 0.2352], ["C", "4c", 0.1565, 0.724, 0.9856], ["C", "4c", 0.1636, 0.2941, 0.3434], ["C", "4c", 0.1839, 0.9819, 0.0612], ["C", "4c", 0.1912, 0.1097, 0.5596], ["C", "4c", 0.2242, 0.759, 0.0974], ["C", "4c", 0.2357, 0.2016, 0.3498], ["C", "4c", 0.2385, 0.8888, 0.1356], ["C", "4c", 0.2491, 0.1101, 0.4546], ["H", "4c", 0.0562, 0.0671, 0.31], ["H", "4c", 0.0433, 0.6364, 0.7254], ["H", "4c", 0.0635, 0.141, 0.892], ["H", "4c", 0.0638, 0.5478, 0.1496], ["H", "4c", 0.0729, 0.7269, 0.4355], ["H", "4c", 0.0774, 0.1989, 0.6392], ["H", "4c", 0.0931, 0.8887, 0.4912], ["H", "4c", 0.1586, 0.8211, 0.3712], ["H", "4c", 0.145, 0.6243, 0.9554], ["H", "4c", 0.1916, 0.3893, 0.1537], ["H", "4c", 0.1923, 0.0818, 0.0917], ["H", "4c", 0.2024, 0.0378, 0.6427], ["H", "4c", 0.1946, 0.541, 0.5417], ["H", "4c", 0.2081, 0.4149, 0.7752], ["H", "4c", 0.2184, 0.7048, 0.7294], ["H", "4c", 0.2337, 0.1859, 0.8416], ["O", "4c", 0.0537, 0.558, 0.6675], ["N", "4c", 0.0354, 0.7809, 0.7945]], "relaxed_in": "r²SCAN+rVV10", "starting_structure": "a measured one from the Crystallography Open Database"}, "ground_state": {"method": "r²SCAN+rVV10", "program": "dft", "energy_above_hull_meV_per_atom": 154, "magnetic_order": "none"}, "notes_on_the_results": {"notes": ["Holes, whose edge lies at the zone-boundary point k = (1, 0, −0.5): 48.2 mₑ along a, 140 along b and 540 normal to the ab plane, with a harmonic mean of 100. Their density-of-states mass, with all bands and valleys, is 16.7 mₑ. At the edge's own wavevector, the next band lies 0.22 eV lower. Among the states within 0.1 eV of the edge, that vertical distance falls to about 0.06 eV.", "The remaining notes are on the crystal's structure and ground state.", "Its volume ends 5% smaller than in the measured structure from which it began. The calculation leaves out thermal and zero-point expansion."], "on_the_method": {"known_error": "We have no test on crystals of molecules or on bands as narrow as its electrons' and holes', whose masses depend strongly on the functional, and whose real carriers often hop as small polarons."}}, "run_times": {"this_property": ["r²SCAN+rVV10 single point with band energies, 5 runs (76 atoms, 18 k-points): from 21 s (bands at 1 k-point) to 3.7 min (bands at 320 k-points) on 16 vCPUs (Intel Xeon), summing to 9.8 min.", "BoltzTraP2, band interpolation and Boltzmann transport (76 atoms, 4 bands, 85 irreducible k-points): 3 s on 4 vCPUs (AMD EPYC).", "Together these used 2.6 vCPU-hours."]}}